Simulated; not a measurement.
{"formula": "SnS2", "space_group": "P6_3/mmc", "property": "electric field gradients and quadrupole couplings", "method": {"name": "r²SCAN+rVV10", "program": "dft", "known_error": "In our tests on 74 crystals, 83 quadrupole couplings of various elements lay typically 10% from the measured ones, and within 25% four times in five, though small ones can be far off."}, "notes": ["The gradients are for atoms at rest. Vzz is the tensor's principal value of largest size. A coupling is the size of eQVzz/h, for the isotope's tabulated quadrupole moment Q (Stone, IAEA, INDC(NDS)-0833, 2021).", "Spin–orbit coupling is left out, which can move the gradients at and beside Sn. In our tests it moved some heavy elements' by next to nothing, and Bi's in Bi₂Se₃ by over half.", "The remaining notes are on the crystal's structure and ground state.", "The gap in r²SCAN+rVV10 is typically 20 to 30% too narrow, by our tests."], "caution": "The crystal's structure or ground state is in some doubt; see the notes after the results.", "values": {"sites": {"Sn": {"Vzz_1e21_V_per_m2": 0.85, "asymmetry": 0.0}, "S": {"Vzz_1e21_V_per_m2": -4.82, "asymmetry": 0.0, "Vzz_axis": "along c", "isotope": "33S", "quadrupole_coupling_size_MHz": 8.08, "highest_NQR_line_MHz": 4.04}}}, "structure": {"cell": {"a": 3.652, "c": 13.408}, "sites": [["Sn", "2a", 0, 0, 0], ["S", "4f", "1/3", "2/3", 0.1095]], "relaxed_in": "r²SCAN+rVV10", "starting_structure": "a calculated one from the Open Quantum Materials Database"}, "ground_state": {"method": "r²SCAN+rVV10", "program": "dft", "energy_above_hull_meV_per_atom": 26, "magnetic_order": "none"}, "notes_on_the_results": {"notes": ["By Löwdin's projections, S's p orbital along the axis of Vzz holds 1.63 electrons, and the two across it 1.46 each on average. These counts move charge from anions to cations, so they compare only between sites with like neighbours, and to about 0.03 electron. In our tests an imbalance of under 0.2 electron followed the gradient poorly.", "The remaining notes are on the crystal's structure and ground state.", "The crystal's relaxation moved far from the starting structure.", "The crystal lies 26 meV per atom above another structure of this formula, a measured one (COD 7038079) in space group P-3m1."]}, "run_times": {"this_property": ["r²SCAN+rVV10 single point with electric field gradients (6 atoms, 300 k-points): 6 s on 4 vCPUs (AMD EPYC).", "r²SCAN+rVV10 single point (6 atoms, 300 k-points): 7 s on 4 vCPUs (AMD EPYC).", "Together these used 52 vCPU-seconds."]}}